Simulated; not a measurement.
{"property": "core-level binding energies and their shifts (XPS)", "surface": "bare Ge(100), with buckled dimers (p(2×2))", "species": "What this step leaves on the surface.", "step": "Further dissociation, on bare Ge(100), with buckled dimers (p(2×2)): first WF₆ dissociates at its bond to F; and in this step the fragment gives F to the face", "equation": "WF₅* → WF₄* + F*", "notation": "A star marks what is bound to the surface.", "molecules": ["WF₆, tungsten hexafluoride"], "structure_from": "r²SCAN+rVV10 in our DFT code relaxed it, after a search with a learned potential. In that functional the step's energy is +0.12 eV, where a negative one is downhill. That doesn't show that the step occurs, and the product may have lower forms.", "series": ["Core levels after a step on several surfaces: first WF₆ dissociates at its bond to F; and in this step the fragment gives F to the face, changing the surface", "Core levels after a step on bare Ge(100), with buckled dimers (p(2×2)): WF₆ loses one F after another, the first as it arrives from the gas, changing the number of ligands already lost"], "slab": "The slab was cut from the bulk crystal, with 7 atomic layers and an H-capped back. The lowest 2 layers and their H are held. Here its cell has 56 Ge, 16 H, W and 6 F in all, on 1.28 nm², which makes 0.78 of the added species per nm². The p(2×2) buckling stands in for the real face's closely related c(4×2).", "definition": "A binding energy is the energy that takes one electron out of that atom's core shell, with the other electrons relaxed and the nuclei held, as in the main line of an X-ray photoelectron spectrum (XPS). It counts from the clean face's vacuum level, with the substrate's own lines held where they are on the clean face, as spectra are aligned in practice. A measured spectrum counts from the sample's Fermi level, and so lies several eV lower, so it's the distances between the lines here, the substrate's included, that compare with one. A shift is this line less the other, so that a positive one is a higher binding energy. Its initial-state part is the change in the depth of the shell's Kohn–Sham level without a hole, and its final-state part is the rest, which is negative where the hole is better screened. Satellites, multiplets and vibrations are left out.", "method": "Plane-wave PAW DFT in VASP 6.6.1, in r²SCAN, HSE06 and PBEsol, all on that one structure, with a cutoff of 450 eV, real-space projectors, Gaussian smearing of 0.05 eV, a shifted 2×2 mesh, and the Coulomb kernel cut off across the vacuum. The PAW files are Ge_d, H, W_sv_GW and F. Each energy is the difference of two self-consistent total energies, with and without the hole (ΔSCF). The hole is spherical and has no spin, and the rest of the core is frozen. The runs have no spin. The electron leaves the slab. Our own classical correction turns the thin slab, with a hole in every cell, into a thick solid with one hole. It treats the hole as a charge in a layered dielectric (after Komsa and Pasquarello, Phys. Rev. Lett. 110, 095505, 2013), whose permittivity is the slab's own answer to a field in r²SCAN. With a hole the bands' fillings are held, with few or no empty bands, so VASP's warnings of too few bands and of their order are expected. The energy is minimised until a step gains under 3 meV, or for at most 16 steps (twice, if those still gain over 30), in PBEsol from the ground state's orbitals, and then in each other functional from the last one's. That aims at the state which grows out of the ground state, though where the hole pulls an empty level down, electrons can drift into it. Ge's 3d shell is in the valence, so a hole in its 3p shell stands in for one in 3d. HSE06 took one point of that mesh, plus r²SCAN's change from there to the whole mesh. Charges are Bader's, from critic2, and count the hole's own. They're only a rough guide to a shift, since a hole makes its atom's basin swell, and the border between two atoms of one element moves easily. So a species' gain of Bader electrons overstates what the hole draws from the slab, most of all where its atom is bonded to the surface. A bond here is a distance within about 0.4 Å of the sum of two covalent radii.", "scale": "The calculation gives only differences, so each functional is made to match one measured line of each element, which no shift depends on: W 4f7/2 at 31.4 eV from the Fermi level in tungsten (as given by the X-Ray Data Booklet), with HSE06 made to match r²SCAN on a smaller cell of it; F 1s at 694.31 eV in HF gas (as given by Beach, 1985); Ge 3d5/2 at 36.85 eV in GeH4 gas (our estimate from the unresolved doublet's 36.9 eV in Perry and Jolly, 1973, on a later calibration).", "known_errors": "Our lab check was on bare and ended faces of Si, Ge, diamond and SiC, small organic molecules on Si and Ge, and bare III–V faces. r²SCAN missed 31 measured shifts between two lines of one element in one sample by 0.12 eV on average, or 25% of their mean size (HSE06 by 0.12 eV and PBEsol by 0.14 eV), and by 0.6 at most, and had the right sign in 24 of the 25 of 0.2 eV or more. It missed 6 distances between lines of unlike elements by 0.17 eV on average, or 0.06% (HSE06 by 0.16 eV and PBEsol by 0.24 eV), and by 0.3 at most. In a change of those from one species or surface to another it missed by 0.23 eV, or 25% of the changes' mean size. That met our own marks. It had no case like this one, with such a species on this sort of substrate, so these values' errors may be larger. A transition metal's own line in a compound is less sure: r²SCAN missed 6 measured shifts of Ti, Cr, Fe and Co between gases by 0.45 eV on average, or 18% (HSE06 by 0.30 eV). The scale of W is set in a metallic crystal, and carries over to other materials less well. On such scales r²SCAN's binding energies of gases were off from measurements by -0.1 to +0.1 eV for Sn, -1.2 to -0.3 eV for Ti, -1.1 to -0.3 eV for Cr, +0.3 to +0.4 eV for Fe and +0.2 to +0.9 eV for Co (at most 0.3%), and no other element was tested. A distance between such a line and another element's has that error too, and shifts between like compounds should be surer. On the molecules by which we chose the PAW files, r²SCAN's shifts differed on average from those of all-electron PySCF, whose whole core relaxes, by 0.07 eV for W (1%; 4 molecules; 0.03 eV in the final-state part alone), 0.03 eV for F (3%; 8 molecules; 0.01 eV in the final-state part alone) and 0.04 eV for Ge (1%; 5 molecules; 0.10 eV in the final-state part alone). In tests on a few insulators and semiconductors, a line moved by 0.03 eV on average and 0.16 at most with the holes twice as far apart, at the same coverage (21 holes, in PBEsol); by 0.03 eV on average and 0.10 at most with a thicker slab (9 holes, in PBEsol); by 0.01 eV on average and 0.08 at most with a finer k-mesh (15 holes, in PBEsol); by 0.03 eV on average and 0.13 at most with a cutoff of 600 eV and exact projectors (9 holes, in r²SCAN). No shift of a surface species from a free molecule was checked against measurements, and such a one also has the error of the face's vacuum level. The lines are for this coverage, and include the field of the species in the other cells. In three PBEsol tests outside metals, a quarter of the coverage moved a line by 0.14 to 0.37 eV, or 14 to 27% of the species' change to the vacuum level. A line also depends on its structure: bonds 0.02 Å shorter moved one molecule's Hf 4f by 0.22 eV.", "substrate": {"about": "Its own lines are of a hole on one atom near the clean slab's middle, which is only 4 Å under its outermost atoms, moved by their initial-state shifts to the mean of that element's atoms there.", "binding_energy_eV": {"Ge 3d5/2": {"r²SCAN": 33.8, "HSE06": 33.82, "PBEsol": 33.82}}, "standard_deviation_of_those_atoms'_levels_in_r²SCAN_eV": {"Ge": 0.07}, "electronic_permittivity_in_the_slab's_middle_in_r²SCAN": 14.1, "change_of_the_vacuum_level_from_the_clean_face's_in_r²SCAN_eV": 0.94}, "lines": [{"line": "W 4f7/2", "atom": "W1", "which_is": "W in F4W, bonded to 4 F, and to 3 Ge of the surface", "atoms_like_it_with_itself": 1, "bond_lengths_ang": {"F": [1.84, 1.86, 1.92, 1.93], "surface Ge": [2.62, 2.63, 2.87]}, "height_over_the_clean_face's_outermost_heavy_atom_ang": 0.9, "rerun": "So r²SCAN and HSE06 were run again from r²SCAN's own ground state, which stops sooner, with less of that transfer, and those are the values here. Where a transfer is real, the first value may be the better one. PBEsol's correction for the images takes the new dipole too. At first r²SCAN gave 38.76 eV.", "doubt": "Its energy was slow to settle, probably as electrons drifted into a level that the hole pulls down. So every functional's value may include some or all of that transfer, and a measured line may be split, or lie higher. ", "binding_energy_eV": {"r²SCAN": 39.01, "HSE06": 39.04, "PBEsol": 38.5}, "shifts": [{"from": "free WF6's W bonded to 6 F", "eV": {"r²SCAN": -6.86, "HSE06": -7.41, "PBEsol": -6.68}, "initial-state_part_in_r²SCAN_eV": -3.15, "final-state_part_in_r²SCAN_eV": -3.71}], "in_r²SCAN": {"bader_charge_without_and_with_the_hole_e": [2.3, 1.93], "species'_gain_of_bader_electrons_with_the_hole": 1.03, "correction_for_the_hole's_images_already_included_eV": 2.19}}, {"line": "F 1s", "atom": "F2", "which_is": "F, bonded to Ge of the surface", "atoms_like_it_with_itself": 2, "bond_lengths_ang": {"surface Ge": [1.76]}, "height_over_the_clean_face's_outermost_heavy_atom_ang": 1.1, "doubt": "Its energy was slow to settle, probably as electrons drifted into a level that the hole pulls down. So every functional's value may include some or all of that transfer, and a measured line may be split, or lie higher. ", "binding_energy_eV": {"r²SCAN": 688.52, "HSE06": 688.4, "PBEsol": 688.55}, "shifts": [{"from": "free WF6's F bonded to W", "eV": {"r²SCAN": -4.87, "HSE06": -5.05, "PBEsol": -4.79}, "initial-state_part_in_r²SCAN_eV": -2.83, "final-state_part_in_r²SCAN_eV": -2.04}], "in_r²SCAN": {"bader_charge_without_and_with_the_hole_e": [-0.71, 0.0], "species'_gain_of_bader_electrons_with_the_hole": 0.2, "range_of_the_like_atoms'_initial-state_shifts_from_this_one_eV": [0.0, 0.15], "correction_for_the_hole's_images_already_included_eV": 2.39}}, {"line": "F 1s", "atom": "F3", "which_is": "F in F4W, bonded to W", "atoms_like_it_with_itself": 2, "bond_lengths_ang": {"W": [1.93]}, "height_over_the_clean_face's_outermost_heavy_atom_ang": 0.3, "doubt": "Its energy was slow to settle, probably as electrons drifted into a level that the hole pulls down. So every functional's value may include some or all of that transfer, and a measured line may be split, or lie higher. ", "binding_energy_eV": {"r²SCAN": 688.63, "HSE06": 688.49, "PBEsol": 688.65}, "shifts": [{"from": "free WF6's F bonded to W", "eV": {"r²SCAN": -4.76, "HSE06": -4.96, "PBEsol": -4.69}, "initial-state_part_in_r²SCAN_eV": -2.2, "final-state_part_in_r²SCAN_eV": -2.56}], "in_r²SCAN": {"bader_charge_without_and_with_the_hole_e": [-0.67, -0.02], "species'_gain_of_bader_electrons_with_the_hole": 0.47, "correction_for_the_hole's_images_already_included_eV": 2.23}}, {"line": "F 1s", "atom": "F4", "which_is": "F in F4W, bonded to W", "atoms_like_it_with_itself": 2, "bond_lengths_ang": {"W": [1.84]}, "height_over_the_clean_face's_outermost_heavy_atom_ang": 2.7, "doubt": "Its energy was slow to settle, probably as electrons drifted into a level that the hole pulls down. So every functional's value may include some or all of that transfer, and a measured line may be split, or lie higher. ", "binding_energy_eV": {"r²SCAN": 689.51, "HSE06": 689.38, "PBEsol": 689.56}, "shifts": [{"from": "free WF6's F bonded to W", "eV": {"r²SCAN": -3.88, "HSE06": -4.07, "PBEsol": -3.78}, "initial-state_part_in_r²SCAN_eV": -1.46, "final-state_part_in_r²SCAN_eV": -2.42}], "in_r²SCAN": {"bader_charge_without_and_with_the_hole_e": [-0.57, 0.05], "species'_gain_of_bader_electrons_with_the_hole": 0.68, "range_of_the_like_atoms'_initial-state_shifts_from_this_one_eV": [0.0, 0.19], "correction_for_the_hole's_images_already_included_eV": 2.57}}, {"line": "Ge 3d5/2", "atom": "Ge5", "which_is": "surface Ge bonded to 4 Ge, and to W of the species", "atoms_like_it_with_itself": 1, "bond_lengths_ang": {"Ge": [2.4, 2.46, 2.5, 2.54], "species W": [2.87]}, "height_over_the_clean_face's_outermost_heavy_atom_ang": -1.9, "doubt": "Its energy was slow to settle, probably as electrons drifted into a level that the hole pulls down. So every functional's value may include some or all of that transfer, and a measured line may be split, or lie higher. ", "binding_energy_eV": {"r²SCAN": 33.6, "HSE06": 33.63, "PBEsol": 33.65}, "shifts": [{"from": "the substrate's own line", "eV": {"r²SCAN": -0.2, "HSE06": -0.19, "PBEsol": -0.17}, "initial-state_part_in_r²SCAN_eV": -0.21, "final-state_part_in_r²SCAN_eV": 0.01}], "in_r²SCAN": {"bader_charge_without_and_with_the_hole_e": [-0.2, -0.5], "correction_for_the_hole's_images_already_included_eV": 2.16}}, {"line": "Ge 3d5/2", "atom": "Ge6", "which_is": "surface Ge bonded to 3 Ge, and to W of the species", "atoms_like_it_with_itself": 2, "bond_lengths_ang": {"Ge": [2.46, 2.5, 2.52], "species W": [2.63]}, "height_over_the_clean_face's_outermost_heavy_atom_ang": -0.4, "doubt": "Its energy was slow to settle, probably as electrons drifted into a level that the hole pulls down. So every functional's value may include some or all of that transfer, and a measured line may be split, or lie higher. ", "binding_energy_eV": {"r²SCAN": 33.54, "HSE06": 33.62, "PBEsol": 33.59}, "shifts": [{"from": "the substrate's own line", "eV": {"r²SCAN": -0.26, "HSE06": -0.21, "PBEsol": -0.23}, "initial-state_part_in_r²SCAN_eV": -0.24, "final-state_part_in_r²SCAN_eV": -0.02}], "in_r²SCAN": {"bader_charge_without_and_with_the_hole_e": [-0.01, -0.34], "correction_for_the_hole's_images_already_included_eV": 2.16}}, {"line": "Ge 3d5/2", "atom": "Ge7", "which_is": "surface Ge bonded to 3 Ge, and to F of the species", "atoms_like_it_with_itself": 2, "bond_lengths_ang": {"Ge": [2.46, 2.46, 2.52], "species F": [1.76]}, "height_over_the_clean_face's_outermost_heavy_atom_ang": -0.5, "doubt": "Its energy was slow to settle, probably as electrons drifted into a level that the hole pulls down. So every functional's value may include some or all of that transfer, and a measured line may be split, or lie higher. ", "binding_energy_eV": {"r²SCAN": 34.18, "HSE06": 34.23, "PBEsol": 34.17}, "shifts": [{"from": "the substrate's own line", "eV": {"r²SCAN": 0.38, "HSE06": 0.41, "PBEsol": 0.35}, "initial-state_part_in_r²SCAN_eV": 0.08, "final-state_part_in_r²SCAN_eV": 0.3}], "in_r²SCAN": {"bader_charge_without_and_with_the_hole_e": [0.65, 0.43], "range_of_the_like_atoms'_initial-state_shifts_from_this_one_eV": [0.0, 0.18], "correction_for_the_hole's_images_already_included_eV": 2.18}}], "agreement_of_the_functionals": {"shifts_whose_sign_they_agree_on": 7, "shifts_whose_sign_they_disagree_on": 0, "their_mean_span": "0.24 eV, or 8% of the shifts' mean size"}, "clean_face's_top_atoms'_binding_energies_in_r²SCAN_eV": ["Ge bonded to 3 Ge, 0.0 Å deep: 33.29", "Ge bonded to 4 Ge, 1.6 Å deep: 33.65", "Ge bonded to 3 Ge, 0.8 Å deep: 33.86"], "structure": {"about": "In Å, with z along the outward normal. The atoms with lines are numbered, and the rest of the species and the slab's nearest atoms follow.", "cell_ang": [[11.313, 0.0, 0.0], [0.0, 11.313, 0.0], [0.0, 0.0, 23.0]], "atoms": ["W1 0.00 0.00 0.00", "F2 1.59 -4.41 0.19", "F3 -1.80 0.26 -0.65", "F4 -0.46 0.45 1.73", "Ge5 0.33 -0.43 -2.82", "Ge6 -0.60 -2.20 -1.31", "Ge7 1.17 -3.99 -1.47", "F -0.08 1.86 -0.46", "F -4.30 1.44 0.27", "F 1.15 -1.24 0.78", "Ge -4.41 1.54 -1.47", "Ge 1.78 -1.75 -4.20", "Ge -1.18 1.18 -3.92", "Ge -2.54 -3.06 -2.56", "Ge 0.05 -5.90 -2.52", "Ge 3.13 -2.93 -2.53", "Ge 2.22 0.38 -1.33", "Ge -1.55 4.36 -0.86", "Ge -2.52 2.72 -2.51", "Ge -6.27 3.27 -1.76", "Ge 4.10 -1.32 -0.85", "Ge -5.61 -0.34 -2.51", "Ge -1.16 -4.48 -4.11"]}, "run_times": ["the ground state of a slab in VASP, in PBEsol and then r²SCAN, with its answer to a field (79 atoms): 1,683 s on 16 vCPUs (Intel Xeon).", "the ground state of a slab in VASP, in PBEsol and then r²SCAN and then HSE06 (79 atoms): 3,407 s on 16 vCPUs (Intel Xeon).", "a core hole of a slab in VASP, in PBEsol and then r²SCAN, 7 runs (79 atoms): 696 to 976 s each on 16 vCPUs (AMD EPYC, Intel Xeon).", "a core hole of a slab in VASP, in PBEsol and then r²SCAN and then HSE06, 7 runs (79 atoms): 1,872 to 2,783 s each on 16 vCPUs (AMD EPYC, Intel Xeon).", "a core hole of a slab in VASP, in r²SCAN (79 atoms): 755 s on 16 vCPUs (AMD EPYC).", "a core hole of a slab in VASP, in r²SCAN and then HSE06 (79 atoms): 2,201 s on 16 vCPUs (Intel Xeon)."]}